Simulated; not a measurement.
{"series": "A radical breaks one of a surface atom's bonds (the etchant: H; the surface: Ge(110), with one H on each top Ge atom; the site: 1; the atom's end groups at first: H; the atom that the radical attacks: the reacting one; the kind of bond: one to the solid; the earlier steps' gas: H₂)", "what_changes": "the number of earlier steps on that atom, and where an atom has unlike bonds the one that breaks", "about": "These values are gathered from the members' own records, and the series may have further members that aren't given here. A pair of members is compared in the methods that have both. The methods disagree on it if two put it in opposite orders, each by more than any stated margin, and it's otherwise too close to tell if one is within that margin. Signs are counted likewise. A percentage is null where the mean size is within the margin. Agreement between methods doesn't show that they're right.", "quantities": [{"quantity": "the reaction energy, in eV", "methods_and_checks": [{"for": ["0, (*Ge)(*GeH)₂GeH, bond to *Ge (a back bond)"], "about": "Plane-wave PAW DFT on slabs in VASP 6.6.1, with no zero-point terms. A learned potential proposed the structures, r²SCAN+rVV10 converged them, and any other method is a single point on those. For five abstractions of H from silanes and germane by H or Br atoms in the gas, whose measured activation energies are 0.03 to 0.22 eV, r²SCAN+rVV10 and HSE06-D3(BJ) gave no barrier, and CCSD(T) on r²SCAN+rVV10's paths was 67% too low, so all missed our mark. The highest step of one atom's removal didn't predict the measured activation energies of eight whole etches of Si and SiO₂, and missed our mark. Three of those, all by halogens or their atoms, had a stage for which no path to a stable product was found, and the other five were off by 0.8 eV on average (about 80%). These checks, and any counts of repeated searches, are from calculations in our DFT code, another code. The quickest 26 of 28 steps that were searched afresh in both codes had the same sort of outcome, though in one a search found only a part of the path. Their r²SCAN+rVV10 barriers and other energies differed by a mean 0.018 eV (under 2%), and by at most 0.05 eV but for two reaction energies (0.13 and 0.28 eV), whose searches probably found different products. The other 2 weren't compared. RPBE has no dispersion term, so can put a state that dispersion binds, as it does a large adsorbed molecule, far too high. The methods' agreement is therefore also counted without it. A value “on a cluster” is a hybrid's on the slab, corrected to the named method on a cluster that is cut from it, and so isn't independent of that hybrid's."}, {"for": ["0, (*Ge)(*GeH)₂GeH, bond to *GeH (a chain bond)"], "about": "Plane-wave PAW DFT on slabs in VASP 6.6.1, with no zero-point terms. A learned potential proposed the structures, r²SCAN+rVV10 converged them, and any other method is a single point on those. For five abstractions of H from silanes and germane by H or Br atoms in the gas, whose measured activation energies are 0.03 to 0.22 eV, r²SCAN+rVV10 and HSE06-D3(BJ) gave no barrier, and CCSD(T) on r²SCAN+rVV10's paths was 67% too low, so all missed our mark. The highest step of one atom's removal didn't predict the measured activation energies of eight whole etches of Si and SiO₂, and missed our mark. Three of those, all by halogens or their atoms, had a stage for which no path to a stable product was found, and the other five were off by 0.8 eV on average (about 80%). These checks, and any counts of repeated searches, are from calculations in our DFT code, another code. The quickest 26 of 28 steps that were searched afresh in both codes had the same sort of outcome, though in one a search found only a part of the path. Their r²SCAN+rVV10 barriers and other energies differed by a mean 0.018 eV (under 2%), and by at most 0.05 eV but for two reaction energies (0.13 and 0.28 eV), whose searches probably found different products. The other 2 weren't compared. RPBE has no dispersion term, so can put a state that dispersion binds, as it does a large adsorbed molecule, far too high. The methods' agreement is therefore also counted without it."}], "members": [{"member": "0, (*Ge)(*GeH)₂GeH, bond to *Ge (a back bond)", "note": "Its own record lists a doubt.", "r²SCAN+rVV10": -1.01, "HSE06-D3(BJ)": -0.92, "rev-vdW-DF2": -1.17, "RPBE": -1.07, "ωB97M-V on a cluster": -1.02}, {"member": "0, (*Ge)(*GeH)₂GeH, bond to *GeH (a chain bond)", "note": "Its own record lists a doubt. A search for the etchant's first reaction there has a record of its own. It's to the lowest product found. The first search's product gives -0.58 eV in r²SCAN+rVV10.", "r²SCAN+rVV10": -0.64, "HSE06-D3(BJ)": -0.58, "rev-vdW-DF2": -0.74, "RPBE": -0.46}], "agreement": {"margin": 0.03, "all methods but RPBE and ωB97M-V on a cluster": {"on_each_member's_sign": {"agree": 2, "disagree": 0}, "on_each_pair's_order": {"agree": 1, "disagree": 0}}, "all methods": {"on_each_member's_sign": {"agree": 2, "disagree": 0}, "on_each_pair's_order": {"agree": 1, "disagree": 0}}, "HSE06-D3(BJ) against r²SCAN+rVV10": {"on_each_member's_sign": {"agree": 2, "disagree": 0}, "on_each_pair's_order": {"agree": 1, "disagree": 0}, "mean_difference": 0.075, "mean_absolute_difference_as_percent_of_the_mean_size": 9.1, "mean_absolute_difference_in_changes_between_members_as_percent_of_their_mean_size": 8.1}, "rev-vdW-DF2 against r²SCAN+rVV10": {"on_each_member's_sign": {"agree": 2, "disagree": 0}, "on_each_pair's_order": {"agree": 1, "disagree": 0}, "mean_difference": -0.13, "mean_absolute_difference_as_percent_of_the_mean_size": 15.8, "mean_absolute_difference_in_changes_between_members_as_percent_of_their_mean_size": 16.2}, "RPBE against r²SCAN+rVV10": {"on_each_member's_sign": {"agree": 2, "disagree": 0}, "on_each_pair's_order": {"agree": 1, "disagree": 0}, "mean_difference": 0.06, "mean_absolute_difference_as_percent_of_the_mean_size": 14.5, "mean_absolute_difference_in_changes_between_members_as_percent_of_their_mean_size": 64.9}}}]}